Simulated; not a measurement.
{"formula": "CuAu3Ga2", "space_group": "Pmmn", "property": "optical response and colour of a metal", "method": {"name": "r²SCAN", "program": "dft", "known_error": "In our tests on 21 metals, its reflectance near 633 nm missed the measured one by 4 percentage points in the median, but by 19 to 28 in copper, TiN and AuAl₂, and in an earlier test by 38 in VN."}, "notes": ["The spectrum is that of independent particles, without local fields or spin–orbit coupling. The free electrons' damping isn't calculated, but taken as 0.1 eV. The transitions between bands are smeared by 0.1 eV, and their lifetimes, which would smooth peaks and dips, are left out.", "A reflectance is a flat surface's at normal incidence, and the colour is that of its mirror reflection in daylight. They and ε are means over polarisations. The film is free-standing and has that mean ε, and the sunlight is AM1.5G. The sphere is far smaller than the wavelength, and a value for a range is a mean over photon energy.", "r²SCAN puts the filled d bands of Au too high, so any transitions from them begin too low, in a true metal by some tenths of an eV.", "The lowest plasmon is taken as the first energy at which ε₁ rises through zero with an ε₂ under 2, or under 5 if that zero is sharp. The strongest peak of energy loss can lie far higher. Over 8 eV ε₁ often grazes zero, so the plasmon can be many eV wide, and another zero could have counted. Its energy hasn't been tested against measurement."], "structure": {"origin_choice": 2, "cell": {"a": 3.466, "b": 10.638, "c": 5.321}, "sites": [["Cu", "2a", 0.25, 0.25, 0.1321], ["Au", "2a", 0.25, 0.25, 0.6341], ["Au", "4e", 0.25, 0.5807, 0.6677], ["Ga", "4e", 0.25, 0.5955, 0.1475]], "relaxed_in": "r²SCAN", "starting_structure": "a calculated one from the Alexandria database"}, "values": {"unscreened_plasma_energy_of_free_electrons_eV": 6.32, "least_unscreened_plasma_energy_over_polarisations_eV": 6.13, "polarisation_of_plasmon_and_onset": "none, as they are those of the mean ε", "lowest_plasmon_eV": 11.03, "interband_onset_eV": null, "reflectance_percent": {"450 nm": 60, "550 nm": 70, "633 nm": 74, "650 nm": 74}, "permittivity_at_633_nm": {"ε1": -18, "ε2": 19}, "interband_ε2": {"0.5 eV": 95, "0.75 eV": 84, "1 eV": 47, "1.25 eV": 34, "1.5 eV": 30, "2 eV": 18, "3 eV": 12, "5 eV": 5.4}, "plasmonic_quality_−ε1/ε2_at_633_nm": 0.94, "colour_CIELAB": {"L*": 87, "a*": 0, "b*": 8, "C*": 8}, "sunlight_absorbed_by_an_opaque_piece_percent": 26, "daylight_through_a_10_nm_film_percent": 24, "width_of_hyperbolic_range_eV": 0.0, "absorption_of_a_small_sphere_in_water_um2_per_um3": {"400 to 700 nm": 15, "700 to 1350 nm": 2.8}, "mean_interband_ε2_from_800_to_2500_nm": 54}, "ground_state": {"method": "r²SCAN", "program": "dft", "energy_above_hull_meV_per_atom": 48, "magnetic_order": "none"}, "notes_on_the_results": {"notes": ["The free electrons' plasma energy is 6.32 eV (6.2 along a, 6.6 along b and 6.1 along c). With the transitions between bands, the lowest plasmon lies at 11.03 eV, where the mean ε₁ rises through zero and ε₂, with the free electrons' part, is 1.8.", "The mean ε₂ of the transitions between bands is already over 1 at 0.3 eV, the lowest energy that is looked at, so no onset is given. A clear window, in which it stays under 1 just above the plasmon, is looked for only where the plasmon lies under 5 eV.", "At 633 nm, depending on the polarisation, it reflects 76% along a, 76% along b and 69% along c, a contrast of 7 points.", "The absorption of a small sphere of it in water has no strong, clear peak between 0.5 and 5 eV, but rises to 98 μm² per μm³ by 5 eV. The sphere's plasmon needs ε₁ near −3.5 and a small ε₂."]}, "run_times": {"this_property": ["r²SCAN single point with independent-particle optics (12 atoms, 288 k-points, 144-point k-mesh for the optics, 163 bands, k·p interpolation between the k-points): 2.2 min on 4 vCPUs (AMD EPYC)."]}}